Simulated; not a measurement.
{"formula": "DyVO3", "space_group": "P2_1/c", "property": "band gap", "method": {"name": "HSE06, without phonons or spin–orbit coupling", "program": "our DFT code", "known_error": "In our tests on seven magnetic oxides of Ti or V, HSE06's gap was 0.9 to 2.2 eV wider than the measured one."}, "notes": ["Real 4f levels can lie within the gap, and absorb light below it.", "Excitations within a partly filled d shell can absorb light far below this gap.", "Coordinates of k are in the reciprocal axes of the conventional cell.", "The remaining notes are on the crystal's structure and ground state.", "Dy is calculated as trivalent, with its 4f electrons held in the core, so their moment and levels are left out. Its PAW file is pslibrary's, regenerated with an added f projector that was set by agreement with VASP.", "r²SCAN+U can choose the wrong magnetic order, or give one to a crystal that really has none.", "With a U, an order of the d orbitals can distort a crystal far more than it really does."], "values": {"band_gap_eV": 2.79, "gap_type": "direct", "valence_top_at": "zone-boundary point k = (0, 0.5, 0.5)", "conduction_bottom_at": "zone-boundary point k = (0, 0.5, 0.5)", "least_direct_gap_eV": 2.79, "sizes_of_the_largest_moments_within_atomic_spheres_μB": {"V": 1.5}}, "measured": ["Measured on DyVO3 (distorted perovskite, Pnma): ordered moment 1.2 μB (for V, 4.2 K, neutron diffraction)."], "structure": {"cell": {"a": 7.516, "b": 5.271, "c": 5.65, "beta": 90.08}, "sites": [["Dy", "4e", 0.2501, 0.0221, 0.4283], ["V", "2a", 0, 0, 0], ["V", "2b", 0.5, 0, 0], ["O", "4e", 0.0564, 0.1952, 0.6898], ["O", "4e", 0.2502, 0.6124, 0.5389], ["O", "4e", 0.4416, 0.1849, 0.7014]], "relaxed_in": "r²SCAN+U (U = 1 eV on V)", "starting_structure": "a calculated one from the Materials Project"}, "ground_state": {"method": "r²SCAN+U", "program": "our DFT code", "energy_above_hull_meV_per_atom": 0, "band_gap_eV": 1.34, "magnetic_order_without_4f_moments": "antiferromagnetic"}, "notes_on_the_results": {"notes": ["The valence bands are as high at the zone-boundary point k = (0.5, 0.5, −0.5), to within 0.01 eV.", "The remaining notes are on the crystal's structure and ground state.", "The crystal's structure is within 0.1 Å of space group Pnma.", "The crystal's relaxation began in space group Pnma with 20 atoms in the primitive cell, and didn't keep that symmetry."]}, "run_times": {"this_property": ["Our DFT code, HSE06 single point with band energies, 2 runs (20 atoms, 32 k-points, bands at 1 k-point, spin-polarised): 13 to 16 min each on 16 vCPUs (Intel Xeon).", "Our DFT code, PBEsol+U single point, 2 runs (20 atoms, 12 k-points, spin-polarised): 10 to 25 s each on 16 vCPUs (Intel Xeon).", "Our DFT code, PBEsol+U search for the lowest filling of the orbitals (20 atoms, 12 k-points, spin-polarised, light settings): 38 s on 16 vCPUs (Intel Xeon).", "Together these used 8.1 vCPU-hours."]}}